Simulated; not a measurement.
{"formula": "MgBr2", "space_group": "P-3m1", "property": "relaxed structure and ground state", "method": {"name": "PBEsol", "program": "dft", "in_general": "The crystal is relaxed with density functional theory in a plane-wave PAW code, using PBEsol, a GGA functional, with spin. DFT starts from a learned potential's guess (PET-MAD or PET-OMat) where that lies near the starting structure, and from the starting structure too where the guess goes far. A few collinear magnetic orders are tried wherever a moment survives, and the relaxation keeps the starting symmetry unless such an order lowers it. All this is at 0 K, for perfectly ordered crystals, without zero-point energy, spin–orbit coupling, a Hubbard U or long-range dispersion forces."}, "values": {"volume_Å3_per_atom": 27.8, "density_g_per_cm3": 3.67, "formation_energy_eV_per_atom": -1.508, "band_gap_eV": 4.42, "least_direct_gap_eV": 4.42, "magnetic_order": "none"}, "structure": {"cell": {"a": 3.818, "c": 6.606}, "sites": [["Mg", "1a", 0, 0, 0], ["Br", "2d", "1/3", "2/3", 0.2276]], "relaxed_in": "PBEsol", "starting_structure": "a calculated one from the Materials Project", "before_relaxation": {"space_group": "P-3m1", "cell": {"a": 3.857, "c": 6.402}, "sites": [["Mg", "1a", 0, 0, 0], ["Br", "2d", "1/3", "2/3", 0.2335]]}}, "measured": ["Measured at an unlisted temperature: a = 3.810 Å and c = 6.260 Å (Wyckoff, Crystal Structures, volume 1, 1963; COD 9009107). The relaxed volume is 6.0% larger. Only the cell is compared, since that entry's coordinates are uncertain."], "notes_on_the_results": {"notes": ["Relaxed MgBr₂: space group P-3m1, 3 atoms in the primitive cell, 27.80 Å³ per atom, 3.67 g/cm³", "Neighbours: Mg has 6 Br at 2.67 Å [MgBr₆ octahedron]. Br has 3 Mg at 2.67 Å. The shortest Mg–Mg distance is 3.82 Å.", "The strongest bonds, judged by their lengths, form layers, and the shortest contact between those is Br–Br at 4.22 Å.", "Formation energy: −1.508 eV per atom, from hcp Mg (space group P6_3/mmc) and solid Br₂ (space group Cmce).", "Magnetism: no moments survive from a start with parallel spins.", "Band gap (PBEsol): 4.42 eV, direct, at Γ."]}, "run_times": {"this_calculation": ["PBEsol single point (3 atoms, 144 k-points, spin-polarised): 3 s on 4 vCPUs (AMD EPYC).", "PBEsol relaxation, 2 runs (3 atoms, 6 steps): 4 s (144 k-points) and 5 s (576 k-points) on 4 vCPUs (AMD EPYC).", "PBEsol single point with band energies, 2 runs (3 atoms, 144 k-points): 2 s (bands at 4 k-points) and 3 s (bands at 125 k-points) on 4 vCPUs (AMD EPYC).", "Together these used 68 vCPU-seconds."]}}